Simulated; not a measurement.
{"formula": "Cu2CdSnSe4", "space_group": "I-42m", "property": "an insulator's quasiparticle gap, as photoemission measures it", "method": {"name": "G₀W₀, starting from the crystal as relaxed in HSE06", "program": "dft", "settings": {"start": "HSE06"}, "as_run": ["G₀W₀ from HSE06, by the DFT code, on the structure that HSE06 relaxed in the DFT code, with the screening's full dependence on frequency and without spin–orbit coupling or phonons."], "by_quantity": ["band gap, least direct gap: G₀W₀ from HSE06"], "in_general": "One step of many-body perturbation theory corrects a starting functional's band edges for screened exchange and correlation. Excitons, phonons and spin–orbit coupling, which usually lower absorption edges, are left out. Started from r²SCAN it averaged 0.1 eV above 24 simple solids' measured gaps, and started from HSE06 0.3, scattering by 0.2. Those tests extrapolated the basis, where this calculation takes the DFT code's correction for it, and their errors needn't hold where compact d or f levels form a band edge. The DFT code calculates the quasiparticle levels. Our own scripts extrapolate them in k-points, apply the DFT code's correction for the incomplete basis, interpolate the corrections onto the crystal's denser bands, and for heavy atoms may estimate spin–orbit coupling from its effect in r²SCAN."}, "notes": ["G₀W₀ from HSE06, by the DFT code, on the structure that HSE06 relaxed in the DFT code, with the screening's full dependence on frequency and without spin–orbit coupling or phonons."], "caution": "Some of these results are doubtful; see the notes after them.", "structure": {"cell": {"a": 5.879, "c": 11.499}, "sites": [["Cu", "4d", 0, 0.5, 0.25], ["Cd", "2a", 0, 0, 0], ["Sn", "2b", 0, 0, 0.5], ["Se", "8i", 0.2423, 0.2423, 0.3626]], "relaxed_in": "HSE06", "starting_structure": "a measured one from the Crystallography Open Database"}, "values": {"band_gap_by_G₀W₀_from_HSE06_in_eV": 0.93, "least_direct_gap_by_G₀W₀_from_HSE06_in_eV": 0.93, "excess_of_the_least_direct_gap_over_the_band_gap_by_G₀W₀_from_HSE06_in_eV": 0}, "notes_on_the_results": {"notes": ["Band gap by G₀W₀: 0.93 eV, direct, at Γ.", "In HSE06, G₀W₀'s two edge states lie 0.69 eV apart. With bare exact exchange in place of HSE06's exchange and correlation they would lie 7.1 eV apart, so screening takes back 6.2 eV. The quasiparticles' weights Z are 0.72 at the top and 0.77 at the bottom.", "Convergence: 64 k-points, with the screening and the empty bands cut off at 100 eV, give an unconverged 0.54 eV between the final edge states. Extrapolating the mesh, from 32 and 64 points, changes that by +0.06 eV. The DFT code's own correction for the incomplete basis, taken from two further runs on that finer mesh, one without it and one with it and with the program's own choice of bands and screening cutoff, changes those states' separation by +0.33 eV. The numerical error is about ±0.26 eV, mostly from the basis. That error's share from the basis isn't measured for this crystal, but is taken as 40% of the correction, and at least 0.25 eV.", "The compact d levels of Cu converge very slowly with the basis in GW, so where they form a band edge, the gap rests on the DFT code's correction for that basis, and may be off by a few tenths of an eV. Spin–orbit coupling on Sn can narrow the gap by tenths of an eV or more where its p or d states form a band edge, above all a degenerate one."], "on_the_method": {"caveats": ["The compact d levels of Cu converge very slowly with the basis in GW, so where they form a band edge, the gap rests on the DFT code's correction for that basis, and may be off by a few tenths of an eV.", "The numerical error is about ±0.26 eV, mostly from the basis. That error's share from the basis isn't measured for this crystal, but is taken as 40% of the correction, and at least 0.25 eV."], "uncertainty_of_the_calculation": {"band gap": "0.26 eV"}}}, "run_times": {"this_calculation": ["G₀W₀@HSE06 quasiparticle energies with their ground state, 2 runs (8 atoms, 519 bands, 100 eV screening cutoff): 32 s (32 k-points) and 43 s (4×4×4 k-mesh) on 16 vCPUs (AMD EPYC).", "G₀W₀@HSE06 quasiparticle energies without the basis correction, with their ground state (8 atoms, 4×4×4 k-mesh, 519 bands, 100 eV screening cutoff): 62 s on 16 vCPUs (Intel Xeon).", "G₀W₀@HSE06 quasiparticle energies with the basis correction, with their ground state (8 atoms, 4×4×4 k-mesh, 338 bands, 100 eV screening cutoff): 59 s on 16 vCPUs (Intel Xeon).", "r²SCAN single point with band energies (8 atoms, 245 k-points, bands at 9 k-points): 19 s on 4 vCPUs (Intel Xeon).", "Together these used 54 vCPU-minutes."]}}